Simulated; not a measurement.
{"formula": "Cu7Si", "space_group": "Fm-3m", "property": "surface energy and work function", "of": {"face": "(1 1 0)", "termination": "half a plane of Cu, with Cu3Si at 1.27 Å beneath it as cut"}, "method": {"name": "r²SCAN on a slab", "program": "dft", "known_error": "In our r²SCAN tests, work functions were 0.2 eV too low on average and up to 0.7 (37 faces of 16 crystals), and five elements' mean surface energies within 21% of measurement; compounds' are untested."}, "notes": ["The surface stress is rough: in our test on one face of a metal, it went from 0.8 to 1.9 N/m with the mesh and the thickness.", "The cut leaves half of one plane on each side, and a face that ends in a whole plane can have very different values.", "The cut breaks 49.6 Cu–Cu (2.53 Å) and 16.5 Cu–Si (2.53 Å) bonds per nm², for the two new faces together.", "The slab is bare and stoichiometric. A learned potential (PET-OMat) chose its cut and starting positions, from which r²SCAN relaxed it. A reconstruction may have been missed, and no other thickness was tried."], "structure": {"cell": {"a": 7.167}, "sites": [["Cu", "4a", 0, 0, 0], ["Cu", "24d", 0, 0.25, 0.25], ["Si", "4b", 0.5, 0.5, 0.5]], "relaxed_in": "r²SCAN", "starting_structure": "a calculated one from the Alexandria database", "slab": {"atoms": 40, "thickness_A": 12.7, "surface_cell": {"a": 5.07, "b": 7.17, "gamma": 90.0}}}, "values": {"surface_energy_J_per_m2": 1.72, "work_function_eV": 4.55, "tensile_surface_stress_averaged_over_directions_N_per_m": 1.9, "outer_atoms_move_out_from_slab_middle_A": {"Cu": -0.2}}, "ground_state": {"method": "r²SCAN", "program": "dft", "energy_above_hull_meV_per_atom": 12, "magnetic_order": "none"}, "notes_on_the_results": {"notes": ["Another cut of this face gives 1.72 J/m², as the mean of its two sides.", "Another cut of this face gives 1.71 J/m², as the mean of its two sides."]}, "run_times": {"this_property": ["The learned potential PET-OMat, first guess at the structure, which DFT may not use (8 atoms): 11 s on 4 vCPUs (Intel Xeon).", "The learned potential PET-OMat, screening and relaxations of candidate slabs, 3 runs (at most 112 atoms): from 32 s (1 face) to 67 s (7 faces) on 16 vCPUs (AMD EPYC), summing to 2.2 min.", "r²SCAN relaxation in a fixed cell, 2 runs (24 atoms, 64 k-points, cell with vacuum, 4 steps): 59 to 86 s each on 4 vCPUs (Intel Xeon).", "r²SCAN relaxation in a fixed cell, 3 runs (40 atoms, 48 k-points, cell with vacuum, 4 steps): 53 to 75 s each on 16 vCPUs, summing to 3.3 min.", "r²SCAN single point, 5 runs: from 47 s (8 atoms, 2,299 k-points) to 3.6 min (8 atoms, 2,288 k-points) on 4 vCPUs (Intel Xeon), summing to 8.1 min.", "r²SCAN single point, 3 runs (40 atoms, 88 k-points, cell with vacuum): 67 to 84 s each on 16 vCPUs (AMD EPYC), summing to 3.6 min.", "Together these used 3.2 vCPU-hours.", "These runs were for 5 cuts of its faces together."]}}